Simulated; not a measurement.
{"formula": "Nb14MoPd", "space_group": "P4/mmm", "property": "plasma frequency and Fermi velocity", "method": {"name": "r²SCAN", "program": "The DFT code and BoltzTraP2 26.3.1", "known_error": "In our tests on 28 metals, its plasma frequencies missed the measured ones by 13% in the median and were mostly too high, most of all in the magnets Fe and FeSn, at 1.7 and 2.6 times the measured."}, "notes": ["BoltzTraP2 interpolated the bands from 80 irreducible k-points. The sums over the Fermi surface are at 300 K, without spin–orbit coupling. The plasma frequency is Drude's, unscreened. All electrons are taken to have one mean free path λ, which isn't calculated. Correlations that make electrons heavier are left out."], "values": {"plasma_frequency_eV": 6.16, "rms_fermi_velocity_1e5_m_per_s": 5.38, "resistivity_times_mean_free_path_1e-16_ohm_m2": 7.52, "lowest_plasma_frequency_eV": 6.07, "highest_plasma_frequency_eV": 6.2, "resistivity_times_mean_free_path_along_best_axis_1e-16_ohm_m2": 7.38, "resistivity_times_mean_free_path_along_worst_axis_1e-16_ohm_m2": 7.82}, "structure": {"cell": {"a": 6.546, "c": 6.567}, "sites": [["Nb", "1a", 0, 0, 0], ["Nb", "1c", 0.5, 0.5, 0], ["Nb", "2e", 0, 0.5, 0.5], ["Nb", "2f", 0, 0.5, 0], ["Nb", "8r", 0.2468, 0.2468, 0.2516], ["Mo", "1b", 0, 0, 0.5], ["Pd", "1d", 0.5, 0.5, 0.5]], "relaxed_in": "r²SCAN", "starting_structure": "a calculated one from the Alexandria database"}, "ground_state": {"method": "r²SCAN", "program": "dft", "energy_above_hull_meV_per_atom": 3, "magnetic_order": "none"}, "notes_on_the_results": {"notes": ["The plasma frequency is 6.20 eV in the ab plane and 6.07 along c, with a root mean square of 6.16. On their own k-mesh, these sums have 0.88 states per eV and atom at the Fermi level.", "The resistivity times λ is 7.38 × 10⁻¹⁶ Ω m² in the ab plane and 7.82 along c, with a harmonic mean of 7.52."]}, "run_times": {"this_property": ["r²SCAN single point with band energies, 3 runs (16 atoms, 150 k-points): from 11 s (bands at 36 k-points) to 31 s (bands at 320 k-points) on 16 vCPUs (AMD EPYC), summing to 59 s.", "BoltzTraP2, band interpolation and Boltzmann transport, 2 runs (16 atoms, 15 bands): 5 s (36 irreducible k-points) and 7 s (80 irreducible k-points) on 4 vCPUs (AMD EPYC).", "Together these used 17 vCPU-minutes."]}}